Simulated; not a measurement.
{"formula": "WO3", "space_group": "P2_1/c", "property": "a calculation that gave no result", "of": {"calculation": "the vibrations' shifts with pressure"}, "method": {"name": "the vibrations' shifts with pressure, for the crystal as relaxed in r²SCAN", "program": "dft"}, "notes": ["The remaining notes are on the crystal's structure and ground state.", "The gap in r²SCAN is typically 20 to 30% too narrow, by our tests."], "structure": {"cell": {"a": 7.341, "b": 7.554, "c": 10.603, "beta": 133.12}, "sites": [["W", "4e", 0.0331, 0.0301, 0.2807], ["W", "4e", 0.4688, 0.5255, 0.7168], ["O", "4e", 0.0229, 0.2406, 0.7353], ["O", "4e", 0.2134, 0.0106, 0.9951], ["O", "4e", 0.2238, 0.0355, 0.5055], ["O", "4e", 0.2787, 0.5339, 0.2787], ["O", "4e", 0.2801, 0.5336, 0.7807], ["O", "4e", 0.5026, 0.7405, 0.2206]], "relaxed_in": "r²SCAN", "starting_structure": "a measured one from the Crystallography Open Database"}, "ground_state": {"method": "r²SCAN", "program": "dft", "energy_above_hull_meV_per_atom": 0, "magnetic_order": "none"}, "notes_on_the_results": {"notes": ["No shifts with pressure are given, since the cell has a strain that costs next to nothing."]}, "run_times": {"this_calculation": ["r²SCAN relaxation in a fixed cell, 5 runs (32 atoms, 96 k-points): from 19 s (4 steps) to 77 s (12 steps) on 16 vCPUs (AMD EPYC), summing to 3.9 min."]}}